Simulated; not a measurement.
{"formula": "Ba2Hf3O8", "space_group": "C2/m", "property": "lattice thermal conductivity", "of": {"temperature_K": 600}, "method": {"name": "the phonons' Boltzmann equation with three-phonon, four-phonon and isotope scattering, and wave-like tunnelling between branches, on forces from r²SCAN", "program": "The DFT code, phono3py 4.13 and FourPhonon 1.3, with our own scripts for the force constants", "known_error": "In our test of r²SCAN near 300 K on 7 crystals with such strongly damped phonons, it was typically a factor of 1.4 from the measured value, and mostly too low."}, "notes": ["The crystal is taken as perfectly ordered, and any mixing of its elements on one kind of site, as in a solid solution, would usually lower the conductivity, and greatly if their masses differ widely.", "The conductivity is a mean over directions, for the perfect lattice as it is at 0 K, whether or not that survives to this temperature.", "The force constants were fitted to the forces in 108 randomly displaced supercells, with Born charges found by perturbation theory with r²SCAN.", "The strongest bonds set the cubic forces' share, which says little of a loosely held atom.", "The carriers' medians are weighted by the heat that each mode carries, and that of the free path needn't be the product of the other two. These medians follow whichever modes still carry the heat, so more scattering can raise them.", "Branches are counted from the lowest at each wavevector.", "The phonons' mesh has 630 wavevectors, and a listed mode's share of the heat is that of all its equivalent wavevectors together. The modes nearest Γ also stand for the longer waves that the mesh misses, so their shares, and those of the lowest frequencies, depend on the mesh.", "Tunnelling between branches is in the conductivity, and is left out of the shares of the heat and of the medians.", "The grains' walls are taken to scatter every phonon. The values by axis within one grain have the bulk crystal's tunnelling.", "An element's sites are numbered in the order in which the structure lists them.", "Wavevectors q are in the reciprocal axes of the conventional cell.", "The values leave out spin–orbit coupling.", "The remaining notes are on the crystal's structure and ground state.", "The gap in r²SCAN is typically 20 to 30% too narrow, by our tests."], "caution": "Some of these results are doubtful; see the notes after them.", "structure": {"cell": {"a": 12.556, "b": 6.561, "c": 5.521, "beta": 110.33}, "sites": [["Ba", "4i", 0.2811, 0, 0.8343], ["Hf", "2a", 0, 0, 0], ["Hf", "4h", 0, 0.2616, 0.5], ["O", "4i", 0.0907, 0, 0.402], ["O", "4i", 0.3995, 0, 0.5268], ["O", "8j", 0.0947, 0.2153, 0.8855]], "relaxed_in": "r²SCAN", "starting_structure": "a calculated one from the Alexandria database"}, "values": {"conductivity_W_per_m_K": 2.8, "conductivity_by_axis_W_per_m_K": {"a": 2.1, "b": 2.9, "c": 3.5}, "principal_conductivities_W_per_m_K": [2.1, 2.9, 3.5], "isotopically_pure_conductivity_W_per_m_K": 2.8, "conductivity_in_100_nm_grains_W_per_m_K": 2.2, "conductivity_by_axis_within_one_100_nm_grain_W_per_m_K": {"a": 1.6, "b": 2.3, "c": 2.6}, "frequency_below_which_heat_is_carried_in_100_nm_grains_cm-1": {"50%": 53, "90%": 190}, "percent_of_heat_by_the_lowest_three_branches_in_100_nm_grains": 70, "lattice_thermal_diffusivity_mm2_per_s": 1.2, "isochoric_heat_capacity_MJ_per_m3_K": 2.38, "heat_carriers": {"median_free_path_nm": 26, "median_speed_km_per_s": 2.3, "median_lifetime_ps": 9.2, "percent_of_heat_capacity_that_carries_half_the_heat": 0.68}, "frequency_below_which_heat_is_carried_cm-1": {"50%": 46, "90%": 147}, "percent_of_heat_by_frequency_cm-1": {"0 to 50": 54, "50 to 100": 30, "100 to 150": 6, "150 to 200": 3, "200 to 250": 1, "250 to 300": 1, "over 300": 4}, "percent_of_heat_by_branch": {"1": 27, "2": 26, "3": 24, "4": 2, "5": 2, "6": 1, "7 to 39": 17}, "modes_that_carry_the_most_heat": [{"branch": 3, "at": "q = (0, 0, 1/9)", "equivalent_wavevectors": 2, "frequency_cm-1": 36, "speed_km_per_s": 5.0, "lifetime_ps": 22, "percent_of_heat": 2.6}, {"branch": 3, "at": "q = (1/5, 0, 0)", "equivalent_wavevectors": 2, "frequency_cm-1": 26, "speed_km_per_s": 4.5, "lifetime_ps": 35, "percent_of_heat": 2.5}, {"branch": 3, "at": "q = (1/5, 1/7, 0)", "equivalent_wavevectors": 4, "frequency_cm-1": 43, "speed_km_per_s": 4.8, "lifetime_ps": 13, "percent_of_heat": 2.4}, {"branch": 1, "at": "q = (1/5, 0, −1/9)", "equivalent_wavevectors": 2, "frequency_cm-1": 16, "speed_km_per_s": 2.5, "lifetime_ps": 74, "percent_of_heat": 2.2}, {"branch": 3, "at": "q = (1/5, 1/7, −1/9)", "equivalent_wavevectors": 4, "frequency_cm-1": 50, "speed_km_per_s": 4.6, "lifetime_ps": 13, "percent_of_heat": 2.1}, {"branch": 3, "at": "q = (0, 1/7, 0)", "equivalent_wavevectors": 2, "frequency_cm-1": 38, "speed_km_per_s": 5.0, "lifetime_ps": 16, "percent_of_heat": 2.1}, {"branch": 3, "at": "q = (1/5, 0, −1/9)", "equivalent_wavevectors": 2, "frequency_cm-1": 38, "speed_km_per_s": 5.0, "lifetime_ps": 17, "percent_of_heat": 2.0}, {"branch": 3, "at": "q = (0, 1/7, 1/9)", "equivalent_wavevectors": 4, "frequency_cm-1": 52, "speed_km_per_s": 4.6, "lifetime_ps": 10, "percent_of_heat": 1.8}], "heat_capacity_weighted_anharmonic_linewidth_percent_of_frequency": 4.9, "cubic_forces_at_classical_thermal_displacements_percent_of_harmonic": 21, "four_phonon_percent_of_heat_carrying_phonons_scattering": 8, "tunnelling_percent_of_conductivity": 15}, "ground_state": {"method": "r²SCAN", "program": "dft", "energy_above_hull_meV_per_atom": 104, "magnetic_order": "none"}, "notes_on_the_results": {"notes": ["The direction of the lowest principal value lies 10° from a.", "The conductivity would be 7% higher without four-phonon scattering, and unchanged in the relaxation-time approximation.", "Our own correction for the longest sound waves, which phono3py's mesh samples poorly, gives 13% of the conductivity.", "Tunnelling isn't calculated again for the mean values without four-phonon scattering, with one isotope of each element and in grains, but is held at 0.42 W/(m K).", "By the fitted force constants, the lowest optical mode at Γ is 85 cm⁻¹, with 62% of its kinetic energy on Hf (62% on Hf2) and 35% on Ba; and the lowest mode of the waves that double the cell, at the zone-boundary point q = (1, 0, 0), is 41 cm⁻¹, moving the atoms mostly along b, with 81% of its kinetic energy on Hf (61% on Hf2 and 20% on Hf1) and 14% on O.", "At 600 K its phonons are strongly damped. Heat then also shifts their frequencies, which is left out, and can change the value by a third or more.", "A separate calculation of its harmonic spectrum, by frozen waves, found no imaginary mode at its own wavevectors."]}, "run_times": {"this_property": ["Drawing of randomly displaced supercells: 2 s on 4 vCPUs (AMD EPYC).", "r²SCAN single point, 52 runs: from 8 s (65 atoms, 4 k-points) to 24 s (65 atoms, 2×2×2 k-mesh) on 16 vCPUs, summing to 12 min.", "r²SCAN single point, 60 runs: from 13 s (39 atoms, 3 k-points) to 38 s (65 atoms, 3 k-points) on 4 vCPUs (AMD EPYC), summing to 24 min.", "r²SCAN DFPT permittivity and Born charges with their ground state (13 atoms, 48 k-points, further k-points of its own for the field's response): 50 s on 4 vCPUs (Intel Xeon Platinum 8488C).", "phono3py and FourPhonon, phonon Boltzmann transport with three-phonon scattering and randomly sampled four-phonon processes, after a fit of force constants to given forces (13 atoms, 630 three-phonon q-points): 6.0 min on 16 vCPUs (Intel Xeon).", "Together these used 6.3 vCPU-hours."]}}